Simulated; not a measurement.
{"formula": "La13Sc3", "space_group": "Amm2", "property": "orbital make-up of the electronic states", "method": {"name": "r²SCAN, with Löwdin's projections of the states", "program": "our DFT code", "known_error": "In our tests on 61 crystals, our DFT code and VASP agreed within 0.05 eV on a centre and 1 point on a share nine times in ten, but another choice of orbitals often changes a share by 10 to 60% of itself, and typically moves a centre by 0.1 eV, or by 0.3 for an early metal's d and 0.7 for a metal's p."}, "notes": ["Our DFT code projects the states on free atoms' orbitals, made orthogonal by Löwdin's method, and our own script averages over energy, so counts and shares are approximate.", "A shell's centre is the mean energy of the middle 80% of its filled states, over all its element's atoms, and its marks are the means around their 10% and 90% points. Its count includes its share of the bonds, so a formally empty shell has one too.", "Energies are from the Fermi level, and states are counted down to −12 eV, or −17 for La 5d and Sc 3d. A shell may have gaps between its marks, so its centre is a mean and needn't be a level. Weight in a distant band can pull a mark far out, and the centre too.", "Densities of states are of both spins, and are converged to about 5%, except beside narrow peaks and in dips. Those at the Fermi level are averaged over about 0.1 eV, so beside a steep edge they take in its tail.", "The rest of the states lies in shells that aren't named, such as most elements' outer s, or in no orbital, as between the atoms. Most metals' empty p shells aren't projected on, so their neighbours' counts and shares take in part of that weight.", "The d shells of La and Sc are wide enough to take in part of the neighbours' states, so their weight in the filled states and at the Fermi level can be too high.", "The f shell of La is empty in the free atom, so its count is mixed in from other states, and its weight in the filled states and at the Fermi level depends much on the projection.", "The remaining notes are on the crystal's structure and ground state.", "r²SCAN can give a metal moments that are too large, or that the real one lacks, and can choose the wrong order."], "caution": "The crystal's structure or ground state is in some doubt; see the notes after the results.", "structure": {"cell": {"a": 7.488, "b": 11.828, "c": 12.914}, "sites": [["La", "2a", 0, 0, 0], ["La", "2a", 0, 0, 0.4978], ["La", "2b", 0.5, 0, 0.0069], ["La", "4c", 0.2518, 0, 0.7429], ["La", "4d", 0, 0.228, 0.1753], ["La", "4e", 0.5, 0.2424, 0.1662], ["La", "8f", 0.2592, 0.2398, 0.4176], ["Sc", "2b", 0.5, 0, 0.4911], ["Sc", "4c", 0.2669, 0, 0.2593]], "relaxed_in": "r²SCAN", "starting_structure": "a calculated one from the Alexandria database"}, "values": {"filled_shells": {"La 5d": {"electrons_per_atom": 2.4, "centre_eV": -0.97, "lower_mark_eV": -1.8, "upper_mark_eV": -0.2}, "La 4f": {"electrons_per_atom": 0.1, "centre_eV": -0.61, "lower_mark_eV": -1.4, "upper_mark_eV": -0.1}, "Sc 3d": {"electrons_per_atom": 1.5, "centre_eV": -0.72, "lower_mark_eV": -1.6, "upper_mark_eV": -0.1}}, "states_at_the_fermi_level_per_eV_per_atom": 1.36, "mean_states_per_eV_per_atom_in_ranges_from_the_fermi_level": {"−1.5 to 0 eV": 1.47, "−0.3 to 0 eV": 1.27, "0 to 0.3 eV": 1.47, "0 to 1.5 eV": 1.9}, "shares_at_the_fermi_level_percent": {"La 5d": 63, "Sc 3d": 18, "La 4f": 8, "the rest": 11}, "states_at_the_fermi_level_per_eV_per_atom_of_its_element": {"La 5d": 1.06, "La 4f": 0.13, "Sc 3d": 1.28}}, "ground_state": {"method": "r²SCAN", "program": "our DFT code", "energy_above_hull_meV_per_atom": 53, "magnetic_order": "antiferromagnetic"}, "notes_on_the_results": {"notes": ["Within 1.5 eV of the Fermi level the density of states, per eV and atom and averaged over about 0.1 eV, is highest (2.68) at the upper end of that range. Within 1.5 eV of the Fermi level it is lowest (1.24) at −0.20 eV.", "The remaining notes are on the crystal's structure and ground state.", "In its magnetic order, a distortion shifts atoms by up to 0.03 Å, which is averaged out in the structure that is given."]}, "run_times": {"this_property": ["Our DFT code, r²SCAN single point with density of states, with its SCF unconverged (32 atoms, 60 k-points, 288-point k-mesh for the density of states, spin-polarised): 19 min on 16 vCPUs (AMD EPYC).", "Our DFT code, r²SCAN single point with density of states (32 atoms, 60 k-points, 288-point k-mesh for the density of states, spin-polarised): 18 min on 32 vCPUs (AMD EPYC).", "Together these used 15 vCPU-hours."]}}